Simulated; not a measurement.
{"formula": "Nb2Cr4Ga3C3", "space_group": "C2/c", "property": "magnetic ground state among collinear orders", "method": {"name": "r²SCAN", "program": "dft", "known_error": "On metals of V to Ni other than oxides and halides in our tests, it told rightly whether a magnet has a net moment or is an antiferromagnet in 82 of 96, made strong magnets' net moments 14% too large on average, and gave moments to 13 of 22 that have no magnetic order. Its competing phases and elements may have used any of our builds. Put on one zero, their energies agreed within 0.13 meV per atom in nine of ten, but about one magnetic run in fifty ended in another state."}, "notes": ["The moments are spins alone, and a site's is that within a sphere whose radius is about 0.4 of its atom's shortest bond.", "A label such as Cr1 counts that element's sites, in the structure's order.", "r²SCAN puts the magnetic metals Cr, Fe and Co too low in energy beside many of their compounds, so one that has been made can seem unstable, most of all where that element is among its competing phases.", "Plain r²SCAN's moments in the antiferromagnetic metals that we tested were about right where the measured ones are large, but 1 to 2 μB too high where those are about 2 μB or less. Plain r²SCAN also gives moments, small or large, to many metals that have no magnetic order."], "caution": "Some of these results are doubtful; see the notes after them.", "structure": {"cell": {"a": 8.958, "b": 5.176, "c": 12.957, "beta": 103.64}, "sites": [["Nb", "8f", 0.0474, 0.0827, 0.8955], ["Cr", "8f", 0.1099, 0.4147, 0.0799], ["Cr", "8f", 0.224, 0.417, 0.4201], ["Ga", "4e", 0, 0.4982, 0.25], ["Ga", "8f", 0.2082, 0.1237, 0.25], ["C", "4c", 0.25, 0.25, 0], ["C", "8f", 0.0841, 0.2521, 0.5001]], "relaxed_in": "r²SCAN", "starting_structure": "a calculated one from the Open Quantum Materials Database"}, "values": {"magnetic_order": "antiferromagnetic", "kind_of_order_is_decided_in_this_method": true, "net_moment_μB_per_formula_unit": 0.0, "site_moments_μB": {"Cr1": [1.4, -1.4], "Cr2": [1.4, -1.4], "Ga1": [0.04, -0.04], "Ga2": [0.04, -0.04]}, "list_of_orders": [{"order": "the ground state's order (spins opposed in all of the Cr1–Cr2 pairs at 2.62 Å, all of the Cr1–Cr1 pairs at 2.63 Å, all of the Cr2–Cr2 pairs at 2.63 Å and none of the Cr1–Cr2 pairs at 4.28 Å)", "energy_meV_per_magnetic_atom": -46}, {"order": "spins opposed in all of the Cr1–Cr2 pairs at 2.62 Å, all of the Cr1–Cr1 pairs at 2.63 Å, all of the Cr2–Cr2 pairs at 2.63 Å and all of the Cr1–Cr2 pairs at 4.28 Å", "energy_meV_per_magnetic_atom": -32}, {"order": "spins opposed in all of the Cr1–Cr2 pairs at 2.62 Å, all of the Cr1–Cr1 pairs at 2.63 Å, none of the Cr2–Cr2 pairs at 2.63 Å and none of the Cr1–Cr2 pairs at 4.28 Å", "energy_meV_per_magnetic_atom": -29}, {"order": "parallel spins (1.0 μB on Cr)", "energy_meV_per_magnetic_atom": 0}]}, "ground_state": {"method": "r²SCAN", "program": "dft", "energy_above_hull_meV_per_atom": 14}, "notes_on_the_results": {"notes": ["By their coarse meshes of k-points, the list's energies can be several meV off.", "Spins are opposed in all of the Cr1–Cr1 pairs at 2.65 Å and in all of the Cr2–Cr2 pairs at 2.65 Å. The spins form (001) layers 2.0 to 4.3 Å apart, two up and two down.", "This is the lowest state found from 59 collinear starts. The list's distances and energies, per Cr, are from rougher runs with fewer k-points, on the structure relaxed from parallel spins. With the two compared states relaxed and with the full k-points, this state lies 52 meV per Cr below parallel spins. The list leaves out further states, from −15.2 up."]}}